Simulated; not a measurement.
{"fragment": "AlH3(N(CH3)3)", "formula": "AlC3H12N", "covered_by": "I*, 6 in the cell, or 5.2 a nm²", "face": "Al₃Sc(111)", "about": "Part of a network of reactions for the thermal atomic layer deposition of Al3Sc on itself. The slab was cut from the crystal at rev-vdW-DF2's lattice (a = 4.094 Å), and is 7.3 Å thick, with its lowest 50% of atoms held and Al and Sc outermost. In rev-vdW-DF2 it had the lowest surface energy of 9 endings of 5 low-index faces that aren't polar, each in its smallest cell, at chemical potentials midway between those of the film's equilibria with its two neighbouring solids. In rev-vdW-DF2's tests of this slab with Cl, CO and an adatom, a finer k-mesh than the energies' moved an energy of adsorption by up to 0.03 eV (2.3%), a wider cell (where the site was the same) by 0.04 eV (2.8%), and more held layers by 0.11 eV (7.6%), where the percentages are of those energies' mean size.", "method": "Plane-wave PAW DFT in our DFT code. rev-vdW-DF2 made the structures and vibrations, from starts that learned potentials proposed, and r²SCAN+rVV10, optB88-vdW and RPBE are single points on those structures. optB88-vdW is close kin to rev-vdW-DF2, so their agreement shows little. RPBE has no dispersion, so it binds large fragments too weakly, to the slab and to each other. A star marks what is adsorbed. Energies are electronic, with no zero-point energy unless they say so. PET-MAD ran with D3 dispersion. The slab is Al48Sc16, with its lowest 32 atoms held, in a cell of 1.16 nm² by 27.5 Å, with a dipole correction. Its k-mesh is 2×2 shifted for structures and 3×3 shifted for energies, which are extrapolated from a Gaussian smearing of 0.2 eV. Each energy had a search for lower electronic states. rev-vdW-DF2's also tested for a magnet, and the other methods have spin only where it found one. In a bond or a structure the slab's atoms are marked (s) and the layer's (l), and z is from the slab's highest atom under the layer alone. Atoms count as bonded within 1.22 times the sum of their covalent radii plus 0.1 Å, and hollows of different stacking aren't told apart. Wavenumbers are with the slab held still, so by the reduced mass the stretch of a bond to one of its atoms is too low, by up to about half where that atom is much the lighter. The layer is held still too, so the stretch of a heavy atom's bond to one of its light atoms can be several times too low. The layer's copies are spectators, and whatever the equation names is added to them. Every structure has that same count, which stay whole on the slab but are arranged anew, and its energy is taken against the layer alone, as its own search arranged it, which needn't be the lowest way. What is added can squeeze the spectators into the rest of a small cell, which can cost more than on a wide face at this coverage. Only a metal atom that is added, bare or in a complex, may bond to spectators, and not if one of its ligands is their like. Any other bond to one counts as another species, and so as another step. Whether such a layer would form, or last at a process's temperature, isn't tested here.", "the_layer_alone_in_rev-vdW-DF2": {"copies_by_their_bonds": {"I to 2 Al and 1 Sc": 4, "I to 1 Al and 1 Sc": 2}}, "known_errors": ["Against 9 binding energies of H, O and small molecules on Ru, Rh and Ir, derived from measurements, the mean absolute error was 0.33 eV (29% of the mean size) in rev-vdW-DF2, 0.49 (43%) in r²SCAN+rVV10, 0.33 (29%) in optB88-vdW and 0.29 (25%) in RPBE. In rev-vdW-DF2, all of them were too strong. RPBE's error is mostly that of NH₃ and two alkanes, which it binds too weakly or not at all. In rev-vdW-DF2, 7 differences between them of over 0.2 eV (0.61 on average) were 25% off, and 100% had the right sign. So rev-vdW-DF2 missed our pass mark (0.2 eV and 25%, with differences under 50% off and 85% right in sign). Trends between faces are barely tested. No measured case had a halogen, a precursor or a large ligand, or was on Mo or a compound.", "In all 26 whole reactions that were checked against tabulated enthalpies (of metal halides, carbonyls and RuO₄), all four methods put the way from the gaseous precursor to the film too far uphill, by a mean 1.6 to 1.9 eV a molecule (47% to 57% of the mean size). Their spread doesn't show this error, and how it's shared among the steps is unknown.", "That check is of clean faces. Among spectators only two values were checked, water's binding among O on Ru and CO's barrier to burning among O on Rh (with 0.44 of a layer, against the measured 0.5), and the mean absolute error was 0.18 eV (20% of the mean size) in rev-vdW-DF2, 0.33 (37%) in r²SCAN+rVV10, 0.18 (21%) in optB88-vdW and 0.27 (30%) in RPBE. These are too few for a pass.", "A lower arrangement may exist. A fragment that is no step's reactant has seldom had such a start.", "Of 161 random states and tops on covered faces, a search twice as long from another seed found one lower by over 0.1 eV for 29 (18%), by 1.12 eV at most, and only a higher one for 25. It found one for 1 of the 2 that had none.", "In 14 random cases with no spin in the narrower cells, VASP's r²SCAN+rVV10 gave the saddles' heights over their two ends within 0.008 eV of this program's on average (1.0% of their mean size), and 0.04 eV at worst."], "search": "The learned potential PET-MAD relaxed 56 starts, and then 32 changes to the lowest. The starts brought the free molecule down onto the layer or into a hole in it, or took its poses from the clean face, so a lower form may lie behind a barrier. One more lay on top of the layer, with its bonds held until DFT took over. Some were set aside, as it broke up (3 starts). Another learned potential relaxed the lowest again. DFT relaxed 6 of the proposed structures.", "reaction": "AlH3(N(CH3)3)(g) → AlH3(N(CH3)3)*", "its_energy_eV": {"covered": {"rev-vdW-DF2": -1.18, "r²SCAN+rVV10": -1.26, "optB88-vdW": -1.19, "RPBE": 0.16, "range": "1.42 eV, 150% of their mean size (0.08 eV without RPBE)", "signs": "differ, but only by RPBE's"}, "clean": {"rev-vdW-DF2": -1.5, "r²SCAN+rVV10": -1.63, "optB88-vdW": -1.5, "RPBE": -0.69}}, "rise_from_the_clean_face_eV": {"rev-vdW-DF2": 0.32, "r²SCAN+rVV10": 0.36, "optB88-vdW": 0.3, "RPBE": 0.86, "range": "0.56 eV, 122% of their mean size (0.06 eV without RPBE)", "signs": "agree"}, "entrance": "PET-MAD pressed the molecule through the layer onto the slab and lifted it off in several ways, and DFT relaxed only the highest point of the lowest one or two, with the height of its centre held and springs that keep its bonds from stretching far, which can raise it. A point whose layer then moved by over 0.8 Å is passed over, so the easiest way in may be lower. It lay 4.1 Å from the slab, and at -0.30 eV against the free molecule in rev-vdW-DF2. So no clear barrier over the gas was seen, but the potential may hide one further in. The layer moved by up to 0.3 Å in that relaxation, so a point further in may lie higher.", "in_rev-vdW-DF2": {"bonded": "Al to 1 Al and 1 Sc; H to 1 Sc (×2)", "bonded_on_the_clean_face": "Al to 2 Al and 1 Sc; H to 1 Sc; H to 1 Al", "bonds_to_the_slab_Å": {"Al1–Sc(s)": [2.73], "Al1–Al(s)": [3.08], "H15–Sc(s)": [2.02], "H17–Sc(s)": [2.01]}, "own_bonds_Å": {"Al1–N6": 2.06, "C2–N6": 1.48, "N6–C7": 1.49, "N6–C11": 1.49, "Al1–H15": 1.74, "Al1–H16": 1.59, "Al1–H17": 1.71}, "bader_charge_e": -0.14, "bader_charges_e": {"Al1": 2.08, "C2": 0.27, "N6": -1.13, "C7": 0.28, "C11": 0.28}, "work_function_eV": {"the_layer_alone": 4.58, "with_it": 3.58}, "wavenumbers_cm-1": "53 66 85 92 101 167 212 235 263 283 295 301 366 413 420 460 495 590 671 805 981 983 1035 1074 1082 1093 1108 1176 1216 1226 1231 1322 1386 1389 1424 1425 1427 1433 1449 1456 1458 1852 2921 2925 2930 3006 3007 3014 3039 3039 3052", "to_the_nearest_spectators_Å": ["H4–I(l) 2.97", "H3–I(l) 3.02", "H16–I(l) 3.25"], "structure_Å": "Al1 0.00 0.00 2.36; C2 -1.66 1.96 3.84; H3 -2.53 1.56 3.30; H4 -1.19 2.74 3.22; H5 -2.00 2.41 4.79; N6 -0.70 0.87 4.10; C7 -1.36 -0.19 4.90; H8 -1.70 0.22 5.86; H9 -2.23 -0.57 4.34; H10 -0.66 -1.01 5.07; C11 0.46 1.39 4.86; H12 1.19 0.59 5.01; H13 0.94 2.21 4.29; H14 0.13 1.78 5.84; H15 0.40 1.42 1.44; H16 0.94 -1.05 3.11; H17 -1.49 0.05 1.52; Sc(s) -0.66 0.80 -0.16; Al(s) 0.75 -1.69 -0.11; I(l) 0.92 4.67 2.41; I(l) -4.83 -0.14 2.33; I(l) 3.57 -2.79 2.32"}, "doubts": ["Some of these results are doubtful; see the notes after them."], "notes_on_the_results": {"doubts": ["In rev-vdW-DF2 2 of 5 starts of AlH3(N(CH3)3)* on the clean face didn't stay as they were. The lowest of those became AlH2(N(CH3)3)* + H*, 0.21 eV below the given state, which may be short-lived.", "On PET-MAD 14 of 112 starts of AlH3(N(CH3)3)* on the clean face broke up, so it may split as it lands. Its state is only the lowest that stayed whole."]}, "run_times": ["a search for a fragment's layers with the learned potential PET-MAD (76 atoms): 1,589 s on 16 vCPUs (AMD EPYC).", "anneals by molecular dynamics, and relaxations with a learned potential, and not DFT (70 atoms): 92 s on one shared H100.", "relaxations with a learned potential, and not DFT, 2 runs (70 to 87 atoms): 1 s each on one shared H100.", "rev-vdW-DF2 relaxation of a slab in our DFT code, 11 runs (70 to 87 atoms): 42 to 263 s each on 16 vCPUs (AMD EPYC, Intel Xeon).", "rev-vdW-DF2 single point on a slab in our DFT code, with a search for lower electronic states, 8 runs (70 to 87 atoms): 15 to 459 s each on 16 vCPUs (AMD EPYC, Intel Xeon).", "a search for a fragment's poses with the learned potential PET-MAD (81 atoms): 1,122 s on 16 vCPUs (AMD EPYC).", "a search for a fragment's poses among spectators with the learned potential PET-MAD (87 atoms): 1,260 s on 16 vCPUs (Intel Xeon).", "r²SCAN+rVV10 single point on a slab in our DFT code, with a search for lower electronic states, 4 runs (70 to 87 atoms): 118 to 427 s each on 16 vCPUs (AMD EPYC, Intel Xeon).", "optB88-vdW single point on a slab in our DFT code, with a search for lower electronic states, 4 runs (70 to 87 atoms): 34 to 99 s each on 16 vCPUs (AMD EPYC, Intel Xeon).", "RPBE single point on a slab in our DFT code, with a search for lower electronic states, 4 runs (70 to 87 atoms): 30 to 43 s each on 16 vCPUs (AMD EPYC, Intel Xeon).", "rev-vdW-DF2 force constants of an adsorbate by finite differences in our DFT code, 3 runs (87 atoms): 328 to 916 s each on 16 vCPUs (AMD EPYC, Intel Xeon).", "rev-vdW-DF2 relaxation with a molecule's height held in our DFT code, with the learned potential PET-MAD choosing the steps, 2 runs (87 atoms): 87 to 168 s each on 16 vCPUs (AMD EPYC, Intel Xeon)."]}